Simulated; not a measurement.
{"formula": "Rb3PO3S", "space_group": "R3c", "property": "relaxed structure and formation energy", "method": {"name": "r²SCAN", "program": "dft", "known_error": "On oxides and halides in our tests, it missed measured formation enthalpies by 0.07 eV per atom and volumes by 1% on average. Its competing phases and elements may have used any of our builds. Put on one zero, their energies agreed within 0.13 meV per atom in nine of ten, but about one magnetic run in fifty ended in another state."}, "notes": ["A learned potential took the relaxation's first steps, and DFT finished it. No distortion of lower symmetry was looked for, except any that an order of spins or orbitals brings, so the crystal may be unstable against one.", "The hull is built from a list of measured and predicted phases of these elements, in the same method. Most of those were relaxed by a learned potential and then loosely by DFT, which in a few left the potential's cell as it was.", "The formation energy is relative to bcc Rb, black P (measured enthalpies usually start from red P or else from white P, which lies higher), O₂ molecules and orthorhombic S₈.", "The gap in r²SCAN is typically 20 to 30% too narrow, by our tests."], "structure": {"cell": {"a": 9.686, "c": 13.664}, "sites": [["Rb", "18b", 0.0007, 0.3077, 0], ["P", "6a", 0, 0, 0.2892], ["O", "18b", 0.0094, 0.1559, 0.8225], ["S", "6a", 0, 0, 0.1338]], "relaxed_in": "r²SCAN", "before_relaxation": {"source": "a calculated one, made by putting other elements into a structure from the Materials Project or the Crystallography Open Database and relaxing it with the learned potential PET-OMat", "space_group": "R3c", "cell": {"a": 9.837, "c": 13.769}, "sites": [["Rb", "18b", 0.0002, 0.3083, 0], ["P", "6a", 0, 0, 0.2885], ["O", "18b", 0.0081, 0.1545, 0.822], ["S", "6a", 0, 0, 0.1337]]}}, "values": {"formation_energy_eV_per_atom": -2.079, "energy_above_hull_meV_per_atom": 22, "cohesive_energy_eV_per_atom": 4.22, "band_gap_eV": 3.97, "gap_is_direct": true, "least_direct_gap_eV": 3.97, "density_g_per_cm3": 3.3, "volume_Å3_per_atom": 23.13, "magnetic_order": "none", "dimensions_of_bonding": 3, "is_polar": true, "nearest_neighbours_Å": {"P–O": 1.54, "P–S": 2.12, "Rb–O": 2.85}, "neighbours": {"Rb": "4 O at 2.85 to 2.94 Å and 2 S at 3.40 and 3.49 Å", "P": "3 O at 1.54 Å and 1 S at 2.12 Å", "O": "1 P at 1.54 Å and 4 Rb at 2.85 to 2.94 Å", "S": "1 P at 2.12 Å and 6 Rb (3 at 3.40 and 3 at 3.49 Å)"}, "shortest_distances_of_other_pairs_Å": {"Rb–P": 3.41, "Rb–Rb": 3.77}, "lowest_mixture_of_other_formulas": [{"formula": "Rb3PO4", "space_group": "Pnma", "share_of_atoms": 0.75, "formation_energy_eV_per_atom": -2.357, "structure_is_from": "the Materials Project"}, {"formula": "Rb3PS4", "space_group": "Pnma", "share_of_atoms": 0.25, "formation_energy_eV_per_atom": -1.19, "structure_is_from": "the Materials Project"}], "energy_above_that_mixture_meV_per_atom": -14}, "notes_on_the_results": {"notes": ["The crystal lies 22 meV per atom above another structure of this formula, one built by analogy with a form of K₃PO₃S, in space group P2_1/m. That structure has a formation energy of −2.101 eV per atom and 21.6 Å³ per atom, and is listed with 16 atoms in its primitive cell. On its own mesh of k-points, that structure's gap is 4.4 eV in r²SCAN.", "No moments survive from a start with parallel spins.", "The band gap is direct, at Γ."]}, "run_times": {"relaxation_and_ground_state": ["The learned potential PET-MAD, first guess at the structure, which DFT may not use (16 atoms): 19 s on 4 vCPUs (AMD EPYC).", "r²SCAN single point, 2 runs (16 atoms): 24 s (108 k-points) and 33 s (32 k-points, spin-polarised) on 4 vCPUs (Intel Xeon).", "r²SCAN relaxation (16 atoms, 32 k-points, 5 steps): 37 s on 4 vCPUs (Intel Xeon).", "r²SCAN single point with band energies (16 atoms, 32 k-points, bands at 42 k-points): 8 s on 16 vCPUs (Intel Xeon).", "r²SCAN single point with band energies (16 atoms, 32 k-points, bands at 3 k-points): 19 s on 4 vCPUs (Intel Xeon).", "Together these used 11 vCPU-minutes."]}}